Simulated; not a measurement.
{"formula": "AgZnPO4", "space_group": "P2_1/c", "property": "point defect", "of": {"defect": "interstitial Ag"}, "method": {"name": "DD-RSH-CAM supercell at one k-point, with the atoms held where r²SCAN left them after a search in PBEsol, and corrected for its size", "program": "VASP 6.6.1, with our DFT code for the band gap and the permittivities, and pydefect 0.10.1 for the correction"}, "notes": ["Charges from +3 to −1 were calculated, in a supercell of 112 atoms whose images lie 12.5 Å apart. There, at one mean-value k-point, away from Γ, VASP relaxed ten defect structures with PBEsol, and then, with r²SCAN, the best at each charge that the defect held. A relaxation stops, often at its first step in the second functional, once it is predicted to gain under 4 meV more in the first or 8 meV in the second, and that gain is counted. One that runs out of steps may have up to 50 meV left. The size correction (after Kumagai and Oba) uses a static permittivity of 5.9 to 7.4 by axis.", "VASP then ran DD-RSH-CAM on three of the defect's structures and on the perfect cell, with the atoms held. Those are the states that were stable in r²SCAN or might become so, with any other spin that lay lowest in PBEsol but that neither of the two could hold, and the hybrid hasn't tested any other charge. The valence-band top is the perfect cell's highest level, moved by r²SCAN's step from its k-point to the true top, and the gap of 6.0 eV is DD-RSH-CAM's by our DFT code. DD-RSH-CAM's share of exact exchange falls from 100% at short range to 34% at long range, which is the inverse of the crystal's electronic permittivity, and is half way between at 0.3 Å.", "Where Ag has a partly filled d or f shell, its levels are less sure, since its structures and spins come from semilocal functionals, and a hybrid too can misplace such a shell.", "Each charge's spin was chosen at a k-point that splits degenerate levels, and in PBEsol unless another came close there, so a higher one may be the true one. Only its likeliest places were calculated, so a lower one may have been missed. Only the nearest neighbours are listed, so longer bonds may be left out.", "The remaining notes are on the crystal's structure and ground state.", "r²SCAN puts Cu's and Ag's filled d levels too high, so such a compound's gap is typically 0.8 to 1.5 eV too narrow, and can close."], "caution": "Some of these results are doubtful; see the notes after them.", "structure": {"cell": {"a": 5.119, "b": 10.447, "c": 8.871, "beta": 124.08}, "sites": [["Ag", "4e", 0.1705, 0.1058, 0.4843], ["Zn", "4e", 0.3429, 0.6579, 0.5262], ["P", "4e", 0.3853, 0.1059, 0.2066], ["O", "4e", 0.0709, 0.1221, 0.1905], ["O", "4e", 0.3509, 0.671, 0.1155], ["O", "4e", 0.351, 0.1645, 0.0377], ["O", "4e", 0.4771, 0.5371, 0.7237]], "relaxed_in": "r²SCAN", "starting_structure": "a measured one from the Crystallography Open Database"}, "values": {"host_band_gap_eV": 6.01, "stable_charges": [1, 0, -1], "transition_levels": [{"charges": "+1/0", "above_valence_band_eV": 4.85, "below_conduction_band_eV": 1.17}, {"charges": "0/-1", "above_valence_band_eV": 4.93, "below_conduction_band_eV": 1.08}]}, "ground_state": {"method": "r²SCAN", "program": "our DFT code", "energy_above_hull_meV_per_atom": 0, "magnetic_order": "none"}, "notes_on_the_results": {"notes": ["As the Fermi level rises through the gap, the defect's charge goes from +1 to 0, then −1. (+1/0) lies 4.85 eV above the valence-band top and 1.17 eV below the conduction-band bottom. (0/−1) lies 4.93 eV above the valence-band top and 1.08 eV below the conduction-band bottom.", "Counting from the valence-band top, the study from r²SCAN's energies, in HSE06's gap of 3.6 eV, has (+1/0) at 2.76 eV; (0/−1) at 2.89 eV. That puts (+1/0) 0.83 eV and (0/−1) 0.70 eV below HSE06's conduction-band bottom.", "At a charge of +1, it has 6 O at 2.39 to 2.87 Å and 1 Ag at 2.88 Å. At a charge of 0, with one unpaired electron and 48% of the atoms' spin on two Ag, it has 5 O at 2.44 to 2.90 Å, 3 Ag at 2.79 to 2.94 Å and 1 Zn at 2.94 Å. At a charge of −1, it has 4 O at 2.41 to 2.93 Å, 3 Ag at 2.73 to 2.79 Å and 1 Zn at 2.78 Å, and one O atom has moved 0.9 Å away from it.", "The charge 0 is stable by only 0.04 eV, which is within this method's error, so it may not be stable at all. In our tests on nine oxides of Zn, Cd or main-group metals, DD-RSH-CAM's gap was always wider than the measured one, by 0.7 eV on average. So this gap may be too wide, and levels may lie nearer one edge or both than is given.", "The remaining notes are on the crystal's structure and ground state.", "An estimate puts this formula's other structure higher. It rests on a stored DFT result in our DFT code's r²SCAN+rVV10, shifted by a fit to the scale of our DFT code's r²SCAN. Only the shift depends on a structure that a learned potential relaxed."], "on_the_method": {"known_error": "This sort of defect wasn't checked systematically, but donors' levels deeper than 0.1 eV were 0.4 eV from measured ones on average, and anion vacancies' 0.2 eV."}}, "run_times": {"this_property": ["Our DFT code, r²SCAN DFPT permittivity and Born charges with their ground state (28 atoms, 54 k-points, further k-points of its own for the field's response): 83 s on 16 vCPUs (AMD EPYC).", "Our DFT code, RPA@r²SCAN dielectric matrix at one q-point with its ground state (28 atoms, 2 k-points, 1,639 empty bands, 150 eV screening cutoff): 68 s on 16 vCPUs (Intel Xeon).", "Our DFT code, DD-RSH-CAM single point (28 atoms, 45 k-points): 5.5 min on 16 vCPUs (Intel Xeon).", "Our DFT code, DD-RSH-CAM's screened stand-in single point with band energies (28 atoms, 45 k-points, bands at 3 k-points): 6.3 min on 16 vCPUs (Intel Xeon).", "Our DFT code, r²SCAN single point (28 atoms, 36 k-points): 16 s on 4 vCPUs (Intel Xeon Platinum 8488C).", "Our DFT code, HSE06 single point with band energies (28 atoms, 45 k-points, bands at 3 k-points): 7.2 min on 16 vCPUs (Intel Xeon).", "Our DFT code, r²SCAN single point with band energies (28 atoms, 72 k-points, bands at 4 k-points): 6 s on 16 vCPUs (AMD EPYC).", "Our DFT code, r²SCAN DFPT Γ-point phonons, permittivity and Born charges with their ground state (28 atoms, 54 k-points, further k-points of its own for the field's response): 3.5 min on 16 vCPUs (AMD EPYC).", "pydefect, finite-size charge corrections, 12 runs: 2 to 4 s each on 4 vCPUs, summing to 26 s.", "Its runs, timed or not, include those on the perfect crystal, and the semilocal search for the defect's structures."]}}